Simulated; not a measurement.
{"formula": "Sr2Au2Al", "space_group": "Fdd2", "property": "orbital make-up of the electronic states", "method": {"name": "r²SCAN, with Löwdin's projections of the states", "program": "our DFT code", "known_error": "In our tests on 61 crystals, our DFT code and VASP agreed within 0.05 eV on a centre and 1 point on a share nine times in ten, but another choice of orbitals often changes a share by 10 to 60% of itself, and typically moves a centre by 0.1 eV, or by 0.3 for an early metal's d and 0.7 for a metal's p."}, "notes": ["Our DFT code projects the states on free atoms' orbitals, made orthogonal by Löwdin's method, and our own script averages over energy, so counts and shares are approximate.", "A shell's centre is the mean energy of the middle 80% of its filled states, over all its element's atoms, and its marks are the means around their 10% and 90% points. Its count includes its share of the bonds, so a formally empty shell has one too.", "Energies are from the Fermi level, and states are counted down to −12 eV, or −17 for Al 3p. A shell may have gaps between its marks, so its centre is a mean and needn't be a level. Weight in a distant band can pull a mark far out, and the centre too.", "Densities of states are of both spins, and are converged to about 5%, except beside narrow peaks and in dips. Those at the Fermi level are averaged over about 0.1 eV, so beside a steep edge they take in its tail.", "The rest of the states lies in shells that aren't named, such as most elements' outer s, or in no orbital, as between the atoms. Most metals' empty p shells aren't projected on, so their neighbours' counts and shares take in part of that weight.", "The empty d shell of Sr is projected on for the shares, and not for the counts.", "The d shell of Sr is wide enough to take in part of the neighbours' states, so its weight at the Fermi level can be too high.", "These states are calculated without spin–orbit coupling, which would split Au 5d."], "values": {"filled_shells": {"Au 5d": {"electrons_per_atom": 9.8, "centre_eV": -5.03, "lower_mark_eV": -5.7, "upper_mark_eV": -4.3}, "Al 3p": {"electrons_per_atom": 3.0, "centre_eV": -2.54, "lower_mark_eV": -5.8, "upper_mark_eV": -0.4}}, "states_at_the_fermi_level_per_eV_per_atom": 0.67, "mean_states_per_eV_per_atom_in_ranges_from_the_fermi_level": {"−1.5 to 0 eV": 0.4, "−0.3 to 0 eV": 0.49, "0 to 0.3 eV": 0.68, "0 to 1.5 eV": 0.65}, "shares_at_the_fermi_level_percent": {"Sr 4d": 42, "Al 3p": 25, "Au 5d": 5, "the rest": 29}, "states_at_the_fermi_level_per_eV_per_atom_of_its_element": {"Sr 4d": 0.7, "Au 5d": 0.077, "Al 3p": 0.83}}, "structure": {"cell": {"a": 11.148, "b": 15.75, "c": 6.097}, "sites": [["Sr", "16b", 0.0834, 0.2024, 0], ["Au", "16b", 0.0909, 0.1295, 0.4935], ["Al", "8a", 0, 0, 0.2793]], "relaxed_in": "r²SCAN", "starting_structure": "a calculated one, made by putting other elements into a structure from the Materials Project or the Crystallography Open Database and relaxing it with the learned potential PET-OMat"}, "ground_state": {"method": "r²SCAN", "program": "our DFT code", "energy_above_hull_meV_per_atom": 37, "magnetic_order": "none"}, "notes_on_the_results": {"notes": ["Within 1.5 eV of the Fermi level the density of states, per eV and atom and averaged over about 0.1 eV, is highest (0.88) at +0.80 eV. Within 1.5 eV of the Fermi level it is lowest (0.21) at −0.55 eV."]}, "run_times": {"this_property": ["Our DFT code, r²SCAN single point with density of states, 2 runs (10 atoms, 7×7×7 k-mesh, 13×13×13 k-mesh for the density of states): 76 to 89 s each on 16 vCPUs (AMD EPYC).", "Of these, the runs added for the analysis of the shells (methods run: r²SCAN) used 20 vCPU-minutes.", "Of these, the runs added for the analysis of the Fermi level (methods run: r²SCAN) used 24 vCPU-minutes.", "A calculation may also rest on runs that weren't added for it."]}}